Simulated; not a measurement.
{"material": "amorphous Lu₀.₇Hf₀.₃O₁.₆₅ on 4H-SiC", "family": "amorphous insulators on GaN and silicon carbide", "design": {"channel": "4H-SiC", "host": "Lu", "guest": "Hf", "share": 0.3, "nitrogen": 0}, "what": "one periodic stack of amorphous Lu₀.₇Hf₀.₃O₁.₆₅ and 4H-SiC(0001), with two interfaces", "formula": "Hf10Lu24C120H24O68Si120", "method": "Quenched from the melt with the learned potential PET-MAD, and partly relaxed in r²SCAN with the channel's inner planes held. The barriers use this stack's line-up, HSE06 edges for the channel, and dielectric-dependent PBE0 edges for the vibrating glass. The channel is two mirrored halves, whose backs are capped with hydrogen and face each other across a gap.", "check_against_measurements": {"summary": "Barriers for holes were compared with 18 photoemission values from three groups, mostly of simple oxides on GaN. A change of insulator within one group's values was 0.63 eV off, against 1.03 eV for predicting no change, but among the metal oxides alone it was hardly better than predicting no change. Barriers for electrons failed the same check (1.6 eV off, no better than no change), and oxynitrides, the interface's own dipole and the other properties are unchecked.", "properties": {"barrier for holes": {"bar": "missed, with an error in a change of 0.63 eV, where 0.5 was allowed and predicting no change gives 1.03", "least_change_taken_as_resolved": "0.65 eV"}}, "failed": {"barrier for electrons": "an error in a change of 1.63 eV, against a bar of 0.50 and 1.60 for predicting no change"}}, "known_limit": "Against 12 measured cases on GaN and SiC, ten of this method's conduction edges were within about 0.8 eV, as often high as low. MgO's was about 3 eV too low, and that of an oxide of Al and Ti 1.5 eV too high. So a change in the barrier for electrons between insulators was no better than predicting none.", "caveats": ["By our own rule, a cell is partly crystallised if its cations' strongest Bragg peak is over half a perfect crystal's. Glassy ones have 0.15 to 0.4 of it, and some lie between.", "The hybrid's gaps of these glasses can miss those of real films by about 2 eV either way. Silica's is 9.9 eV against a measured 8.9 (Afanas'ev and Stesmans, 2000), and MgO's barriers on GaN are 2.3 eV for holes and 0.1 for electrons, against a measured 1.2 and 2.8 (Supardan and colleagues, 2019)."], "quench_ps": 14.1, "partly_crystallised": false, "strongest_bragg_peak_of_the_cations": 0.36, "barriers_ev": {"electrons": 1.112, "holes": 1.544}, "r2scan_gap_at_one_k_point_ev": 1.442, "largest_force_left_ev_angstrom": 0.114, "structure_from_learned_potential": {"lattice_angstrom": [[9.228, 5.328, 0.0], [-9.228, 5.328, 0.0], [0.0, 0.0, 43.983]], "sites_fractional": [["Si", 0.002, 0.497, 0.6232], ["Si", 0.1681, 0.8328, 0.622], ["Si", 1.0, 0.9976, 0.6237], ["Si", 0.1639, 0.3319, 0.6247], ["Si", 0.3371, 0.6667, 0.6238], ["Si", 0.331, 0.1699, 0.6214], ["Si", 0.5006, 0.4997, 0.6257], ["Si", 0.6663, 0.8286, 0.6249], ["Si", 0.5018, 0.0012, 0.6218], ["Si", 0.6619, 0.3272, 0.623], ["Si", 0.8331, 0.6658, 0.6219], ["Si", 0.8321, 0.1638, 0.624], ["C", 0.168, 0.6655, 0.6092], ["C", 0.3336, 0.0013, 0.6087], ["C", 0.1633, 0.1665, 0.6088], ["C", 0.3334, 0.4975, 0.6102], ["C", 0.5027, 0.8335, 0.6092], ["C", 0.4993, 0.3348, 0.6088], ["C", 0.6653, 0.6642, 0.6095], ["C", 0.8319, 0.9967, 0.61], ["C", 0.6681, 0.1651, 0.6083], ["C", 0.8334, 0.4975, 0.6096], ["C", 0.0008, 0.8318, 0.6084], ["C", 0.9987, 0.3303, 0.6093], ["Si", 0.1668, 0.6662, 0.566], ["Si", 0.3334, 0.0003, 0.5655], ["Si", 0.1657, 0.167, 0.5659], ["Si", 0.3333, 0.4991, 0.5666], ["Si", 0.5009, 0.8333, 0.5661], ["Si", 0.4999, 0.3343, 0.5659], ["Si", 0.6658, 0.6661, 0.5661], ["Si", 0.8326, 0.9992, 0.5664], ["Si", 0.6673, 0.1664, 0.5656], ["Si", 0.8334, 0.4995, 0.5661], ["Si", 0.0001, 0.8331, 0.5656], ["Si", 0.9998, 0.3326, 0.5661], ["C", 0.1667, 0.5, 0.5516], ["C", 0.3333, 0.8333, 0.5516], ["C", 0.1667, 1.0, 0.5516], ["C", 0.3333, 0.3333, 0.5516], ["C", 0.5, 0.6667, 0.5516], ["C", 0.5, 0.1667, 0.5516], ["C", 0.6667, 0.5, 0.5516], ["C", 0.8333, 0.8333, 0.5516], ["C", 0.6667, 1.0, 0.5516], ["C", 0.8333, 0.3333, 0.5516], ["C", 0.0, 0.6667, 0.5516], ["C", 0.0, 0.1667, 0.5516], ["Si", 0.1667, 0.5, 0.5086], ["Si", 0.3333, 0.8333, 0.5086], ["Si", 0.1667, 1.0, 0.5086], ["Si", 0.3333, 0.3333, 0.5086], ["Si", 0.5, 0.6667, 0.5086], ["Si", 0.5, 0.1667, 0.5086], ["Si", 0.6667, 0.5, 0.5086], ["Si", 0.8333, 0.8333, 0.5086], ["Si", 0.6667, 1.0, 0.5086], ["Si", 0.8333, 0.3333, 0.5086], ["Si", 0.0, 0.6667, 0.5086], ["Si", 0.0, 0.1667, 0.5086], ["C", 0.1667, 0.6667, 0.4942], ["C", 0.3333, 0.0, 0.4942], ["C", 0.1667, 0.1667, 0.4942], ["C", 0.3333, 0.5, 0.4942], ["C", 0.5, 0.8333, 0.4942], ["C", 0.5, 0.3333, 0.4942], ["C", 0.6667, 0.6667, 0.4942], ["C", 0.8333, 0.0, 0.4942], ["C", 0.6667, 0.1667, 0.4942], ["C", 0.8333, 0.5, 0.4942], ["C", 0.0, 0.8333, 0.4942], ["C", 0.0, 0.3333, 0.4942], ["Si", 0.1667, 0.6667, 0.4513], ["Si", 0.3333, 0.0, 0.4513], ["Si", 0.1667, 0.1667, 0.4513], ["Si", 0.3333, 0.5, 0.4513], ["Si", 0.5, 0.8333, 0.4513], ["Si", 0.5, 0.3333, 0.4513], ["Si", 0.6667, 0.6667, 0.4513], ["Si", 0.8333, 0.0, 0.4513], ["Si", 0.6667, 0.1667, 0.4513], ["Si", 0.8333, 0.5, 0.4513], ["Si", 0.0, 0.8333, 0.4513], ["Si", 0.0, 0.3333, 0.4513], ["C", 1.0, 0.5, 0.4371], ["C", 0.1667, 0.8333, 0.4371], ["C", 0.0, 0.0, 0.4371], ["C", 0.1667, 0.3333, 0.4371], ["C", 0.3333, 0.6667, 0.4371], ["C", 0.3333, 0.1667, 0.4371], ["C", 0.5, 0.5, 0.4371], ["C", 0.6667, 0.8333, 0.4371], ["C", 0.5, 1.0, 0.4371], ["C", 0.6667, 0.3333, 0.4371], ["C", 0.8333, 0.6667, 0.4371], ["C", 0.8333, 0.1667, 0.4371], ["Si", 1.0, 0.5, 0.3941], ["Si", 0.1667, 0.8333, 0.3941], ["Si", 0.0, 0.0, 0.3941], ["Si", 0.1667, 0.3333, 0.3941], ["Si", 0.3333, 0.6667, 0.3941], ["Si", 0.3333, 0.1667, 0.3941], ["Si", 0.5, 0.5, 0.3941], ["Si", 0.6667, 0.8333, 0.3941], ["Si", 0.5, 1.0, 0.3941], ["Si", 0.6667, 0.3333, 0.3941], ["Si", 0.8333, 0.6667, 0.3941], ["Si", 0.8333, 0.1667, 0.3941], ["C", 0.1667, 0.6667, 0.3797], ["C", 0.3333, 0.0, 0.3797], ["C", 0.1667, 0.1667, 0.3797], ["C", 0.3333, 0.5, 0.3797], ["C", 0.5, 0.8333, 0.3797], ["C", 0.5, 0.3333, 0.3797], ["C", 0.6667, 0.6667, 0.3797], ["C", 0.8333, 0.0, 0.3797], ["C", 0.6667, 0.1667, 0.3797], ["C", 0.8333, 0.5, 0.3797], ["C", 0.0, 0.8333, 0.3797], ["C", 0.0, 0.3333, 0.3797], ["H", 0.1667, 0.6667, 0.3554], ["H", 0.3333, 0.0, 0.3554], ["H", 0.1667, 0.1667, 0.3554], ["H", 0.3333, 0.5, 0.3554], ["H", 0.5, 0.8333, 0.3554], ["H", 0.5, 0.3333, 0.3554], ["H", 0.6667, 0.6667, 0.3554], ["H", 0.8333, 0.0, 0.3554], ["H", 0.6667, 0.1667, 0.3554], ["H", 0.8333, 0.5, 0.3554], ["H", 0.0, 0.8333, 0.3554], ["H", 0.0, 0.3333, 0.3554], ["Si", 0.0, 0.5008, 0.9989], ["Si", 0.1649, 0.8355, 0.9977], ["Si", 0.997, 0.0002, 0.0], ["Si", 0.1687, 0.3365, 0.9994], ["Si", 0.3321, 0.6682, 0.9989], ["Si", 0.3319, 0.1699, 0.9997], ["Si", 0.5045, 0.5054, 0.001], ["Si", 0.6666, 0.8421, 0.0001], ["Si", 0.4993, 0.0059, 0.997], ["Si", 0.6627, 0.3326, 0.0009], ["Si", 0.8355, 0.6671, 0.0006], ["Si", 0.8344, 0.1706, 0.9996], ["C", 0.1659, 0.6689, 0.0134], ["C", 0.3323, 0.0014, 0.0132], ["C", 0.1651, 0.1685, 0.0141], ["C", 0.3352, 0.5034, 0.0142], ["C", 0.4971, 0.8372, 0.0133], ["C", 0.4991, 0.3364, 0.0152], ["C", 0.6701, 0.6733, 0.0144], ["C", 0.8332, 0.0038, 0.015], ["C", 0.665, 0.1671, 0.0141], ["C", 0.8329, 0.4991, 0.0145], ["C", 0.0004, 0.8344, 0.0144], ["C", 0.0024, 0.3369, 0.0142], ["Si", 0.1666, 0.6672, 0.0565], ["Si", 0.3332, 0.0003, 0.0564], ["Si", 0.1667, 0.167, 0.0569], ["Si", 0.3334, 0.5006, 0.057], ["Si", 0.4991, 0.8344, 0.0565], ["Si", 0.4991, 0.3331, 0.0575], ["Si", 0.6675, 0.6682, 0.0572], ["Si", 0.8333, 0.0007, 0.0572], ["Si", 0.666, 0.1661, 0.0568], ["Si", 0.8335, 0.4997, 0.0571], ["Si", 0.0004, 0.8335, 0.057], ["Si", 0.0005, 0.3341, 0.0569], ["C", 0.1667, 0.5, 0.0714], ["C", 0.3333, 0.8333, 0.0714], ["C", 0.1667, 1.0, 0.0714], ["C", 0.3333, 0.3333, 0.0714], ["C", 0.5, 0.6667, 0.0714], ["C", 0.5, 0.1667, 0.0714], ["C", 0.6667, 0.5, 0.0714], ["C", 0.8333, 0.8333, 0.0714], ["C", 0.6667, 1.0, 0.0714], ["C", 0.8333, 0.3333, 0.0714], ["C", 0.0, 0.6667, 0.0714], ["C", 0.0, 0.1667, 0.0714], ["Si", 0.1667, 0.5, 0.1145], ["Si", 0.3333, 0.8333, 0.1145], ["Si", 0.1667, 1.0, 0.1145], ["Si", 0.3333, 0.3333, 0.1145], ["Si", 0.5, 0.6667, 0.1145], ["Si", 0.5, 0.1667, 0.1145], ["Si", 0.6667, 0.5, 0.1145], ["Si", 0.8333, 0.8333, 0.1145], ["Si", 0.6667, 1.0, 0.1145], ["Si", 0.8333, 0.3333, 0.1145], ["Si", 0.0, 0.6667, 0.1145], ["Si", 0.0, 0.1667, 0.1145], ["C", 0.1667, 0.6667, 0.1288], ["C", 0.3333, 0.0, 0.1288], ["C", 0.1667, 0.1667, 0.1288], ["C", 0.3333, 0.5, 0.1288], ["C", 0.5, 0.8333, 0.1288], ["C", 0.5, 0.3333, 0.1288], ["C", 0.6667, 0.6667, 0.1288], ["C", 0.8333, 0.0, 0.1288], ["C", 0.6667, 0.1667, 0.1288], ["C", 0.8333, 0.5, 0.1288], ["C", 0.0, 0.8333, 0.1288], ["C", 0.0, 0.3333, 0.1288], ["Si", 0.1667, 0.6667, 0.1717], ["Si", 0.3333, 0.0, 0.1717], ["Si", 0.1667, 0.1667, 0.1717], ["Si", 0.3333, 0.5, 0.1717], ["Si", 0.5, 0.8333, 0.1717], ["Si", 0.5, 0.3333, 0.1717], ["Si", 0.6667, 0.6667, 0.1717], ["Si", 0.8333, 0.0, 0.1717], ["Si", 0.6667, 0.1667, 0.1717], ["Si", 0.8333, 0.5, 0.1717], ["Si", 0.0, 0.8333, 0.1717], ["Si", 0.0, 0.3333, 0.1717], ["C", 1.0, 0.5, 0.1859], ["C", 0.1667, 0.8333, 0.1859], ["C", 0.0, 0.0, 0.1859], ["C", 0.1667, 0.3333, 0.1859], ["C", 0.3333, 0.6667, 0.1859], ["C", 0.3333, 0.1667, 0.1859], ["C", 0.5, 0.5, 0.1859], ["C", 0.6667, 0.8333, 0.1859], ["C", 0.5, 1.0, 0.1859], ["C", 0.6667, 0.3333, 0.1859], ["C", 0.8333, 0.6667, 0.1859], ["C", 0.8333, 0.1667, 0.1859], ["Si", 1.0, 0.5, 0.229], ["Si", 0.1667, 0.8333, 0.229], ["Si", 0.0, 0.0, 0.229], ["Si", 0.1667, 0.3333, 0.229], ["Si", 0.3333, 0.6667, 0.229], ["Si", 0.3333, 0.1667, 0.229], ["Si", 0.5, 0.5, 0.229], ["Si", 0.6667, 0.8333, 0.229], ["Si", 0.5, 1.0, 0.229], ["Si", 0.6667, 0.3333, 0.229], ["Si", 0.8333, 0.6667, 0.229], ["Si", 0.8333, 0.1667, 0.229], ["C", 0.1667, 0.6667, 0.2433], ["C", 0.3333, 0.0, 0.2433], ["C", 0.1667, 0.1667, 0.2433], ["C", 0.3333, 0.5, 0.2433], ["C", 0.5, 0.8333, 0.2433], ["C", 0.5, 0.3333, 0.2433], ["C", 0.6667, 0.6667, 0.2433], ["C", 0.8333, 0.0, 0.2433], ["C", 0.6667, 0.1667, 0.2433], ["C", 0.8333, 0.5, 0.2433], ["C", 0.0, 0.8333, 0.2433], ["C", 0.0, 0.3333, 0.2433], ["H", 0.1667, 0.6667, 0.2676], ["H", 0.3333, 0.0, 0.2676], ["H", 0.1667, 0.1667, 0.2676], ["H", 0.3333, 0.5, 0.2676], ["H", 0.5, 0.8333, 0.2676], ["H", 0.5, 0.3333, 0.2676], ["H", 0.6667, 0.6667, 0.2676], ["H", 0.8333, 0.0, 0.2676], ["H", 0.6667, 0.1667, 0.2676], ["H", 0.8333, 0.5, 0.2676], ["H", 0.0, 0.8333, 0.2676], ["H", 0.0, 0.3333, 0.2676], ["O", 0.833, 0.6692, 0.6597], ["O", 0.824, 0.2801, 0.7723], ["O", 0.3453, 0.673, 0.6602], ["Lu", 0.2661, 0.8933, 0.8695], ["Lu", 0.4585, 0.1951, 0.932], ["O", 0.6377, 0.869, 0.8659], ["O", 0.1644, 0.968, 0.7125], ["O", 0.061, 0.7739, 0.8989], ["O", 0.9977, 0.5006, 0.9614], ["O", 0.8401, 0.347, 0.7167], ["O", 0.521, 0.6824, 0.9156], ["O", 0.1536, 0.2344, 0.8274], ["O", 0.6329, 0.3037, 0.9021], ["Lu", 0.5399, 0.1601, 0.8131], ["O", 0.429, 0.1907, 0.7164], ["O", 0.1791, 0.3454, 0.9623], ["O", 0.4275, 0.5179, 0.7232], ["O", 0.816, 0.0868, 0.7211], ["Lu", 0.9664, 0.2606, 0.8112], ["Lu", 0.6314, 0.9585, 0.6911], ["O", 0.5753, 0.8002, 0.7274], ["Lu", 0.8149, 0.4807, 0.6846], ["Lu", 0.6241, 0.3013, 0.7426], ["O", 0.8296, 0.1574, 0.6618], ["O", 0.1423, 0.991, 0.7728], ["Lu", 0.7179, 0.725, 0.9355], ["O", 0.0525, 0.1492, 0.9025], ["O", 0.5216, 0.067, 0.7666], ["Lu", 0.5606, 0.91, 0.9236], ["Lu", 0.7667, 0.5025, 0.8107], ["O", 0.8413, 0.8209, 0.7167], ["Hf", 0.4849, 0.7158, 0.8402], ["Hf", 0.8992, 0.7551, 0.868], ["Hf", 0.6175, 0.6485, 0.7024], ["O", 0.961, 0.2503, 0.8614], ["O", 0.751, 0.595, 0.9014], ["O", 0.9389, 0.5955, 0.7783], ["O", 0.9238, 0.4242, 0.9029], ["O", 0.0005, 0.9836, 0.6602], ["O", 0.9221, 0.4577, 0.8352], ["O", 0.3101, 0.7367, 0.8417], ["Lu", 0.1268, 0.029, 0.8186], ["O", 0.8638, 0.8767, 0.9029], ["O", 0.4985, 0.0178, 0.9597], ["Lu", 0.2917, 0.9383, 0.7528], ["O", 0.003, 0.6597, 0.7093], ["O", 0.3559, 0.8275, 0.905], ["O", 0.0075, 0.4918, 0.6608], ["Lu", 0.1937, 0.6641, 0.6909], ["O", 0.6462, 0.3285, 0.9642], ["Hf", 0.3603, 0.5031, 0.9336], ["Lu", 0.7145, 0.0392, 0.765], ["O", 0.5031, 0.5037, 0.6637], ["O", 0.5171, 0.7361, 0.7956], ["O", 0.6642, 0.8558, 0.9633], ["Lu", 0.1661, 0.675, 0.9283], ["O", 0.8349, 0.6557, 0.9636], ["O", 0.1747, 0.8402, 0.6601], ["O", 0.5881, 0.3482, 0.7854], ["O", 0.3251, 0.1757, 0.6588], ["O", 0.993, 0.995, 0.9638], ["Lu", 0.9998, 0.0208, 0.7437], ["O", 0.3326, 0.0507, 0.8323], ["O", 0.9351, 0.9409, 0.8469], ["O", 0.1255, 0.4765, 0.7189], ["O", 0.3254, 0.6589, 0.9616], ["O", 0.065, 0.7897, 0.8381], ["O", 0.5016, 0.0105, 0.6594], ["Lu", 0.9863, 0.2841, 0.9283], ["O", 0.8395, 0.1786, 0.9635], ["O", 0.2913, 0.0573, 0.9029], ["O", 0.2416, 0.7316, 0.7672], ["Hf", 0.7875, 0.2968, 0.8684], ["O", 0.3901, 0.3585, 0.9089], ["Lu", 0.3892, 0.6523, 0.7567], ["Hf", 0.9884, 0.8268, 0.689], ["O", 0.1606, 0.8336, 0.9607], ["O", 0.1126, 0.4587, 0.786], ["Hf", 0.9864, 0.4725, 0.753], ["Lu", 0.0861, 0.9746, 0.9241], ["Lu", 0.3206, 0.3268, 0.6952], ["O", 0.1934, 0.4768, 0.9081], ["O", 0.7484, 0.1117, 0.902], ["Hf", 0.98, 0.2735, 0.6965], ["O", 0.6368, 0.3359, 0.8452], ["O", 0.9091, 0.0655, 0.7828], ["O", 0.4136, 0.5138, 0.8546], ["O", 0.6601, 0.8148, 0.663], ["Hf", 0.3492, 0.0324, 0.6856], ["Lu", 0.5679, 0.4528, 0.8742], ["Lu", 0.2005, 0.3298, 0.8711], ["O", 0.5174, 0.5161, 0.9641], ["Hf", 0.8469, 0.0303, 0.8744], ["O", 0.7268, 0.6272, 0.8422], ["Lu", 0.8019, 0.4703, 0.9328], ["Lu", 0.1198, 0.6453, 0.8123], ["O", 0.7201, 0.1398, 0.8317], ["O", 0.6752, 0.5047, 0.7167], ["O", 0.1097, 0.2138, 0.7177], ["O", 0.6519, 0.3155, 0.6592], ["O", 0.1541, 0.3267, 0.6625], ["O", 0.3697, 0.8823, 0.7104]]}, "structure_after_r2scan": {"lattice_angstrom": [[9.228, 5.328, 0.0], [-9.228, 5.328, 0.0], [0.0, 0.0, 43.983]], "sites_fractional": [["Si", 0.001, 0.4958, 0.6229], ["Si", 0.1671, 0.8316, 0.6216], ["Si", 0.9992, 0.997, 0.6234], ["Si", 0.164, 0.3308, 0.6243], ["Si", 0.3355, 0.6655, 0.6235], ["Si", 0.331, 0.1687, 0.6214], ["Si", 0.4998, 0.4988, 0.625], ["Si", 0.6654, 0.828, 0.6243], ["Si", 0.5012, 0.0004, 0.6218], ["Si", 0.6618, 0.327, 0.6228], ["Si", 0.831, 0.6639, 0.6219], ["Si", 0.8316, 0.163, 0.6236], ["C", 0.167, 0.6645, 0.6089], ["C", 0.3332, 0.0004, 0.6086], ["C", 0.1635, 0.1654, 0.6087], ["C", 0.3327, 0.4969, 0.6099], ["C", 0.5016, 0.8328, 0.6091], ["C", 0.4988, 0.3338, 0.6086], ["C", 0.6645, 0.6637, 0.6092], ["C", 0.8314, 0.9961, 0.6097], ["C", 0.6673, 0.1644, 0.6082], ["C", 0.8328, 0.497, 0.6093], ["C", 0.9993, 0.8305, 0.6085], ["C", 0.9984, 0.3294, 0.6091], ["Si", 0.1665, 0.666, 0.5659], ["Si", 0.3334, 0.0001, 0.5656], ["Si", 0.1658, 0.1668, 0.5659], ["Si", 0.3332, 0.4989, 0.5665], ["Si", 0.5008, 0.8333, 0.5661], ["Si", 0.4997, 0.334, 0.5659], ["Si", 0.6657, 0.666, 0.5661], ["Si", 0.8326, 0.9991, 0.5664], ["Si", 0.6671, 0.1662, 0.5657], ["Si", 0.8334, 0.4994, 0.5661], ["Si", 0.9998, 0.8327, 0.5657], ["Si", 0.9997, 0.3323, 0.5661], ["C", 0.1667, 0.5, 0.5516], ["C", 0.3333, 0.8333, 0.5516], ["C", 0.1667, 1.0, 0.5516], ["C", 0.3333, 0.3333, 0.5516], ["C", 0.5, 0.6667, 0.5516], ["C", 0.5, 0.1667, 0.5516], ["C", 0.6667, 0.5, 0.5516], ["C", 0.8333, 0.8333, 0.5516], ["C", 0.6667, 1.0, 0.5516], ["C", 0.8333, 0.3333, 0.5516], ["C", 0.0, 0.6667, 0.5516], ["C", 0.0, 0.1667, 0.5516], ["Si", 0.1667, 0.5, 0.5086], ["Si", 0.3333, 0.8333, 0.5086], ["Si", 0.1667, 1.0, 0.5086], ["Si", 0.3333, 0.3333, 0.5086], ["Si", 0.5, 0.6667, 0.5086], ["Si", 0.5, 0.1667, 0.5086], ["Si", 0.6667, 0.5, 0.5086], ["Si", 0.8333, 0.8333, 0.5086], ["Si", 0.6667, 1.0, 0.5086], ["Si", 0.8333, 0.3333, 0.5086], ["Si", 0.0, 0.6667, 0.5086], ["Si", 0.0, 0.1667, 0.5086], ["C", 0.1667, 0.6667, 0.4942], ["C", 0.3333, 0.0, 0.4942], ["C", 0.1667, 0.1667, 0.4942], ["C", 0.3333, 0.5, 0.4942], ["C", 0.5, 0.8333, 0.4942], ["C", 0.5, 0.3333, 0.4942], ["C", 0.6667, 0.6667, 0.4942], ["C", 0.8333, 0.0, 0.4942], ["C", 0.6667, 0.1667, 0.4942], ["C", 0.8333, 0.5, 0.4942], ["C", 0.0, 0.8333, 0.4942], ["C", 0.0, 0.3333, 0.4942], ["Si", 0.1667, 0.6667, 0.4513], ["Si", 0.3333, 0.0, 0.4513], ["Si", 0.1667, 0.1667, 0.4513], ["Si", 0.3333, 0.5, 0.4513], ["Si", 0.5, 0.8333, 0.4513], ["Si", 0.5, 0.3333, 0.4513], ["Si", 0.6667, 0.6667, 0.4513], ["Si", 0.8333, 0.0, 0.4513], ["Si", 0.6667, 0.1667, 0.4513], ["Si", 0.8333, 0.5, 0.4513], ["Si", 0.0, 0.8333, 0.4513], ["Si", 0.0, 0.3333, 0.4513], ["C", 1.0, 0.5, 0.4371], ["C", 0.1667, 0.8333, 0.4371], ["C", 0.0, 0.0, 0.4371], ["C", 0.1667, 0.3333, 0.4371], ["C", 0.3333, 0.6667, 0.4371], ["C", 0.3333, 0.1667, 0.4371], ["C", 0.5, 0.5, 0.4371], ["C", 0.6667, 0.8333, 0.4371], ["C", 0.5, 1.0, 0.4371], ["C", 0.6667, 0.3333, 0.4371], ["C", 0.8333, 0.6667, 0.4371], ["C", 0.8333, 0.1667, 0.4371], ["Si", 1.0, 0.5, 0.3941], ["Si", 0.1667, 0.8333, 0.3941], ["Si", 0.0, 0.0, 0.3941], ["Si", 0.1667, 0.3333, 0.3941], ["Si", 0.3333, 0.6667, 0.3941], ["Si", 0.3333, 0.1667, 0.3941], ["Si", 0.5, 0.5, 0.3941], ["Si", 0.6667, 0.8333, 0.3941], ["Si", 0.5, 1.0, 0.3941], ["Si", 0.6667, 0.3333, 0.3941], ["Si", 0.8333, 0.6667, 0.3941], ["Si", 0.8333, 0.1667, 0.3941], ["C", 0.1667, 0.6667, 0.3797], ["C", 0.3333, 0.0, 0.3797], ["C", 0.1667, 0.1667, 0.3797], ["C", 0.3333, 0.5, 0.3797], ["C", 0.5, 0.8333, 0.3797], ["C", 0.5, 0.3333, 0.3797], ["C", 0.6667, 0.6667, 0.3797], ["C", 0.8333, 0.0, 0.3797], ["C", 0.6667, 0.1667, 0.3797], ["C", 0.8333, 0.5, 0.3797], ["C", 0.0, 0.8333, 0.3797], ["C", 0.0, 0.3333, 0.3797], ["H", 0.1667, 0.6667, 0.3554], ["H", 0.3333, 0.0, 0.3554], ["H", 0.1667, 0.1667, 0.3554], ["H", 0.3333, 0.5, 0.3554], ["H", 0.5, 0.8333, 0.3554], ["H", 0.5, 0.3333, 0.3554], ["H", 0.6667, 0.6667, 0.3554], ["H", 0.8333, 0.0, 0.3554], ["H", 0.6667, 0.1667, 0.3554], ["H", 0.8333, 0.5, 0.3554], ["H", 0.0, 0.8333, 0.3554], ["H", 0.0, 0.3333, 0.3554], ["Si", 0.0007, 0.4998, 0.999], ["Si", 0.1632, 0.8324, 0.9972], ["Si", 0.998, 0.9988, 0.9997], ["Si", 0.1695, 0.337, 0.9995], ["Si", 0.3328, 0.6669, 0.9987], ["Si", 0.3318, 0.1679, 0.0088], ["Si", 0.5041, 0.506, 0.001], ["Si", 0.6684, 0.8401, 0.9997], ["Si", 0.5024, 0.0046, 0.9969], ["Si", 0.6632, 0.3302, 0.0007], ["Si", 0.8352, 0.665, 0.0002], ["Si", 0.835, 0.1699, 0.9994], ["C", 0.1669, 0.6687, 0.0131], ["C", 0.3329, 0.0001, 0.0125], ["C", 0.1651, 0.168, 0.0145], ["C", 0.3354, 0.5025, 0.0143], ["C", 0.4985, 0.8362, 0.0128], ["C", 0.4994, 0.3357, 0.0152], ["C", 0.6704, 0.6716, 0.0142], ["C", 0.8346, 0.003, 0.0144], ["C", 0.6656, 0.1661, 0.0141], ["C", 0.8322, 0.4972, 0.0141], ["C", 0.0006, 0.8333, 0.0139], ["C", 0.003, 0.3358, 0.0141], ["Si", 0.1662, 0.6667, 0.0563], ["Si", 0.3332, 0.9989, 0.0575], ["Si", 0.1655, 0.1669, 0.0581], ["Si", 0.3334, 0.5011, 0.057], ["Si", 0.4999, 0.8342, 0.0563], ["Si", 0.5003, 0.3343, 0.0585], ["Si", 0.6677, 0.6684, 0.057], ["Si", 0.8332, 0.0001, 0.0569], ["Si", 0.6668, 0.1659, 0.0568], ["Si", 0.8337, 0.4991, 0.057], ["Si", 0.9996, 0.8325, 0.0567], ["Si", 0.0006, 0.3343, 0.0568], ["C", 0.1667, 0.5, 0.0714], ["C", 0.3333, 0.8333, 0.0714], ["C", 0.1667, 1.0, 0.0714], ["C", 0.3333, 0.3333, 0.0714], ["C", 0.5, 0.6667, 0.0714], ["C", 0.5, 0.1667, 0.0714], ["C", 0.6667, 0.5, 0.0714], ["C", 0.8333, 0.8333, 0.0714], ["C", 0.6667, 1.0, 0.0714], ["C", 0.8333, 0.3333, 0.0714], ["C", 0.0, 0.6667, 0.0714], ["C", 0.0, 0.1667, 0.0714], ["Si", 0.1667, 0.5, 0.1145], ["Si", 0.3333, 0.8333, 0.1145], ["Si", 0.1667, 1.0, 0.1145], ["Si", 0.3333, 0.3333, 0.1145], ["Si", 0.5, 0.6667, 0.1145], ["Si", 0.5, 0.1667, 0.1145], ["Si", 0.6667, 0.5, 0.1145], ["Si", 0.8333, 0.8333, 0.1145], ["Si", 0.6667, 1.0, 0.1145], ["Si", 0.8333, 0.3333, 0.1145], ["Si", 0.0, 0.6667, 0.1145], ["Si", 0.0, 0.1667, 0.1145], ["C", 0.1667, 0.6667, 0.1288], ["C", 0.3333, 0.0, 0.1288], ["C", 0.1667, 0.1667, 0.1288], ["C", 0.3333, 0.5, 0.1288], ["C", 0.5, 0.8333, 0.1288], ["C", 0.5, 0.3333, 0.1288], ["C", 0.6667, 0.6667, 0.1288], ["C", 0.8333, 0.0, 0.1288], ["C", 0.6667, 0.1667, 0.1288], ["C", 0.8333, 0.5, 0.1288], ["C", 0.0, 0.8333, 0.1288], ["C", 0.0, 0.3333, 0.1288], ["Si", 0.1667, 0.6667, 0.1717], ["Si", 0.3333, 0.0, 0.1717], ["Si", 0.1667, 0.1667, 0.1717], ["Si", 0.3333, 0.5, 0.1717], ["Si", 0.5, 0.8333, 0.1717], ["Si", 0.5, 0.3333, 0.1717], ["Si", 0.6667, 0.6667, 0.1717], ["Si", 0.8333, 0.0, 0.1717], ["Si", 0.6667, 0.1667, 0.1717], ["Si", 0.8333, 0.5, 0.1717], ["Si", 0.0, 0.8333, 0.1717], ["Si", 0.0, 0.3333, 0.1717], ["C", 1.0, 0.5, 0.1859], ["C", 0.1667, 0.8333, 0.1859], ["C", 0.0, 0.0, 0.1859], ["C", 0.1667, 0.3333, 0.1859], ["C", 0.3333, 0.6667, 0.1859], ["C", 0.3333, 0.1667, 0.1859], ["C", 0.5, 0.5, 0.1859], ["C", 0.6667, 0.8333, 0.1859], ["C", 0.5, 1.0, 0.1859], ["C", 0.6667, 0.3333, 0.1859], ["C", 0.8333, 0.6667, 0.1859], ["C", 0.8333, 0.1667, 0.1859], ["Si", 1.0, 0.5, 0.229], ["Si", 0.1667, 0.8333, 0.229], ["Si", 0.0, 0.0, 0.229], ["Si", 0.1667, 0.3333, 0.229], ["Si", 0.3333, 0.6667, 0.229], ["Si", 0.3333, 0.1667, 0.229], ["Si", 0.5, 0.5, 0.229], ["Si", 0.6667, 0.8333, 0.229], ["Si", 0.5, 1.0, 0.229], ["Si", 0.6667, 0.3333, 0.229], ["Si", 0.8333, 0.6667, 0.229], ["Si", 0.8333, 0.1667, 0.229], ["C", 0.1667, 0.6667, 0.2433], ["C", 0.3333, 0.0, 0.2433], ["C", 0.1667, 0.1667, 0.2433], ["C", 0.3333, 0.5, 0.2433], ["C", 0.5, 0.8333, 0.2433], ["C", 0.5, 0.3333, 0.2433], ["C", 0.6667, 0.6667, 0.2433], ["C", 0.8333, 0.0, 0.2433], ["C", 0.6667, 0.1667, 0.2433], ["C", 0.8333, 0.5, 0.2433], ["C", 0.0, 0.8333, 0.2433], ["C", 0.0, 0.3333, 0.2433], ["H", 0.1667, 0.6667, 0.2676], ["H", 0.3333, 0.0, 0.2676], ["H", 0.1667, 0.1667, 0.2676], ["H", 0.3333, 0.5, 0.2676], ["H", 0.5, 0.8333, 0.2676], ["H", 0.5, 0.3333, 0.2676], ["H", 0.6667, 0.6667, 0.2676], ["H", 0.8333, 0.0, 0.2676], ["H", 0.6667, 0.1667, 0.2676], ["H", 0.8333, 0.5, 0.2676], ["H", 0.0, 0.8333, 0.2676], ["H", 0.0, 0.3333, 0.2676], ["O", 0.8278, 0.6646, 0.6598], ["O", 0.8247, 0.2604, 0.7737], ["O", 0.3412, 0.6704, 0.6599], ["Lu", 0.27, 0.8824, 0.869], ["Lu", 0.4637, 0.1882, 0.9292], ["O", 0.6451, 0.8566, 0.8651], ["O", 0.1621, 0.9655, 0.7122], ["O", 0.0638, 0.7615, 0.8984], ["O", 0.9997, 0.5003, 0.9615], ["O", 0.8327, 0.3367, 0.7172], ["O", 0.5182, 0.675, 0.9149], ["O", 0.161, 0.2227, 0.8269], ["O", 0.6365, 0.289, 0.9012], ["Lu", 0.5522, 0.1502, 0.8126], ["O", 0.4278, 0.1842, 0.7163], ["O", 0.181, 0.3397, 0.9624], ["O", 0.4303, 0.5264, 0.7218], ["O", 0.8263, 0.0846, 0.7205], ["Lu", 0.9708, 0.2421, 0.8109], ["Lu", 0.6397, 0.9642, 0.6901], ["O", 0.5857, 0.8127, 0.729], ["Lu", 0.8164, 0.4776, 0.6852], ["Lu", 0.6236, 0.2886, 0.7418], ["O", 0.8288, 0.1555, 0.6614], ["O", 0.1495, 0.9884, 0.7723], ["Lu", 0.7132, 0.7109, 0.9344], ["O", 0.0586, 0.1382, 0.9024], ["O", 0.5288, 0.0602, 0.7653], ["Lu", 0.5645, 0.9054, 0.9244], ["Lu", 0.7738, 0.4949, 0.8102], ["O", 0.8403, 0.817, 0.7162], ["Hf", 0.4923, 0.7055, 0.8401], ["Hf", 0.9035, 0.7461, 0.8676], ["Hf", 0.6231, 0.6478, 0.7012], ["O", 0.9703, 0.2434, 0.8613], ["O", 0.7536, 0.5822, 0.901], ["O", 0.9461, 0.5817, 0.7777], ["O", 0.9278, 0.4139, 0.9036], ["O", 0.9995, 0.9843, 0.66], ["O", 0.9276, 0.4515, 0.8356], ["O", 0.3178, 0.7265, 0.8418], ["Lu", 0.1355, 0.0177, 0.8182], ["O", 0.8654, 0.8645, 0.9026], ["O", 0.4974, 0.0144, 0.9596], ["Lu", 0.2981, 0.9342, 0.7527], ["O", 0.0027, 0.6611, 0.7075], ["O", 0.3605, 0.824, 0.9054], ["O", 0.0062, 0.4892, 0.6605], ["Lu", 0.1903, 0.6578, 0.6909], ["O", 0.6367, 0.3229, 0.9641], ["Hf", 0.361, 0.4958, 0.9334], ["Lu", 0.712, 0.0123, 0.7635], ["O", 0.5034, 0.5031, 0.663], ["O", 0.5335, 0.7409, 0.7957], ["O", 0.6689, 0.8493, 0.9627], ["Lu", 0.1686, 0.665, 0.9278], ["O", 0.8357, 0.652, 0.9632], ["O", 0.1734, 0.8384, 0.6597], ["O", 0.5966, 0.3404, 0.785], ["O", 0.3269, 0.1731, 0.6588], ["O", 0.0092, 0.0063, 0.9635], ["Lu", 0.0088, 0.0188, 0.7425], ["O", 0.3427, 0.0377, 0.831], ["O", 0.9434, 0.933, 0.8469], ["O", 0.118, 0.4674, 0.7187], ["O", 0.3267, 0.6536, 0.9613], ["O", 0.0701, 0.7797, 0.8377], ["O", 0.5013, 0.0079, 0.6595], ["Lu", 0.9881, 0.2697, 0.9283], ["O", 0.837, 0.1793, 0.9633], ["O", 0.29, 0.0493, 0.9017], ["O", 0.2573, 0.7335, 0.7696], ["Hf", 0.7988, 0.2924, 0.8678], ["O", 0.398, 0.3513, 0.9095], ["Lu", 0.4037, 0.659, 0.7568], ["Hf", 0.988, 0.8253, 0.6878], ["O", 0.1638, 0.8334, 0.9601], ["O", 0.1143, 0.4447, 0.787], ["Hf", 0.9812, 0.446, 0.7546], ["Lu", 0.0853, 0.9595, 0.9239], ["Lu", 0.3283, 0.3271, 0.6946], ["O", 0.1955, 0.467, 0.9075], ["O", 0.7572, 0.1001, 0.9027], ["Hf", 0.9847, 0.2686, 0.6957], ["O", 0.6442, 0.327, 0.8445], ["O", 0.9106, 0.05, 0.7823], ["O", 0.4192, 0.5018, 0.8539], ["O", 0.6598, 0.8152, 0.6625], ["Hf", 0.3452, 0.0256, 0.6853], ["Lu", 0.573, 0.4426, 0.8732], ["Lu", 0.2044, 0.3166, 0.871], ["O", 0.5164, 0.5115, 0.9641], ["Hf", 0.8511, 0.0204, 0.8741], ["O", 0.7314, 0.619, 0.8417], ["Lu", 0.8046, 0.4601, 0.9334], ["Lu", 0.1283, 0.6351, 0.8123], ["O", 0.7289, 0.1289, 0.8335], ["O", 0.6681, 0.497, 0.7158], ["O", 0.1181, 0.2141, 0.7172], ["O", 0.654, 0.3174, 0.659], ["O", 0.1564, 0.3247, 0.6621], ["O", 0.3639, 0.8738, 0.7101]]}, "definitions": "The barrier for holes is the channel's valence edge less the insulator's, and that for electrons is the insulator's conduction edge less the channel's. By our own rule, the glass's valence edge passes over one filled level for every 20 anions, which in oxides usually puts it 0.2 to 0.7 eV under the highest, and with nitrogen can put it further. Its conduction edge passes over up to as many empty levels that are spread over fewer than ten atoms.", "run_times": ["r²SCAN and HSE06 on the channel's crystal (8 atoms): 8 s on 16 vCPUs (Intel Xeon).", "melt, quench and vibrations of the glass with PET-MAD, 6 runs (98 atoms): 1,496 to 2,487 s each on 4 vCPUs (AMD EPYC, Intel Xeon).", "r²SCAN relaxation of the glass in the DFT code, 6 runs (98 atoms): 164 to 827 s each on 16 vCPUs (AMD EPYC, Intel Xeon).", "levels of the glass in the DFT code, once with HSE06 and twice with dielectric-dependent PBE0, 6 runs (98 atoms): 479 to 1,295 s each on 16 vCPUs (AMD EPYC, Intel Xeon).", "melt and quench of the insulator on the channel with PET-MAD, 10 runs (270 atoms): 1,225 to 4,466 s each on 16 vCPUs (AMD EPYC, Intel Xeon).", "r²SCAN relaxation of the stack in the DFT code, 10 runs (366 atoms): 213 to 1,420 s each on 16 vCPUs (AMD EPYC, Intel Xeon)."]}